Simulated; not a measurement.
{"formula": "BaSrZn2O2Te2", "space_group": "P3m1", "property": "Pockels effect", "method": {"name": "r²SCAN perturbation theory for χ⁽²⁾, the Raman tensors, the Born charges and the vibrations at Γ, in a clamped cell at 0 K and at low optical frequency", "program": "The DFT code, with our own scripts for combining those by Veithen, Gonze and Ghosez's formula", "known_error": "In our tests on ten bulk crystals with gaps over 1.5 eV in r²SCAN, a main entry was typically 16% from the measured one and 0.6 to 1.3 times it, but three or four times off against films of AlN and GaN, and other entries were rougher."}, "notes": ["r is in Voigt's notation, with x along a and z along c. Symmetry gives the entries that aren't listed, and all change sign in the inverted crystal.", "Each largest value is over all polarisations of the light and directions of the field. The field's sense, which isn't given, is the one that makes r positive, and its parts' signs follow that.", "A field E changes the refractive index n by −n³rE/2.", "r²SCAN can make the gap of an oxide of Zn far too narrow and the electrons' response too large, as in our tests it made ZnO's d₃₃ three times what Zu et al. (arXiv:2304.14532) measured.", "The values leave out spin–orbit coupling.", "The remaining notes are on the crystal's structure and ground state.", "The gap in r²SCAN is typically 20 to 30% too narrow, by our tests.", "With spin–orbit coupling a gap in r²SCAN is usually too narrow, so it needn't be nearer the real one than the gap without."], "structure": {"cell": {"a": 4.253, "c": 12.599}, "sites": [["Ba", "1a", 0, 0, 0], ["Sr", "1b", "1/3", "2/3", 0.5003], ["Zn", "1c", "2/3", "1/3", 0.3066], ["Zn", "1c", "2/3", "1/3", 0.7916], ["O", "1c", "2/3", "1/3", 0.4566], ["O", "1c", "2/3", "1/3", 0.942], ["Te", "1a", 0, 0, 0.7074], ["Te", "1b", "1/3", "2/3", 0.222]], "relaxed_in": "r²SCAN", "starting_structure": "a calculated one from the Open Quantum Materials Database"}, "values": {"largest_r_pm_per_V": 3.13, "largest_n3r_pm_per_V": 30.3, "largest_n3r_over_the_permittivity_along_the_field_pm_per_V": 3.32, "of_the_largest_r": {"light_polarised": "along c", "field": "along c", "electrons_part_pm_per_V": 1.34, "ions_part_pm_per_V": 1.79, "clamped_permittivity_along_the_field": 9.11, "vibrations_that_give_most": [{"frequency_cm-1": 107, "part_pm_per_V": 1.15, "kinetic_energy": "54% on Ba and 45% on Te"}, {"frequency_cm-1": 123, "part_pm_per_V": 0.99, "kinetic_energy": "59% on Sr and 38% on Te"}]}, "r_pm_per_V": {"r33": -3.13, "r51": -0.79, "r22": 0.49, "r13": -0.44}, "electrons_parts_pm_per_V": {"r33": -1.34, "r51": -0.1, "r22": 0.21, "r13": -0.08}, "ions_parts_pm_per_V": {"r33": -1.79, "r51": -0.69, "r22": 0.28, "r13": -0.37}, "refractive_indices_for_light_polarised": {"across c": 2.438, "along c": 2.13}}, "ground_state": {"method": "r²SCAN", "program": "dft", "energy_above_hull_meV_per_atom": 29, "magnetic_order": "none"}, "notes_on_the_results": {"notes": ["The electrons' response keeps r²SCAN's own gap, which is about 2.5 eV on its k-mesh, though a mesh can miss the band edges. The cell is clamped, as above its acoustic resonances, so the part that a piezoelectric strain adds is left out.", "The product n³r is largest for about the same light and field as r.", "The ratio of n³r to the clamped permittivity along the field is largest for about the same light and field as r."]}, "run_times": {"this_property": ["r²SCAN DFPT Raman tensors and χ⁽²⁾ with their ground state (8 atoms, 72 k-points, 576-point k-mesh for the density and further k-points of its own for the field's response): 3.0 min on 16 vCPUs (AMD EPYC).", "r²SCAN DFPT Γ-point phonons, permittivity and Born charges with their ground state (8 atoms, 144 k-points, further k-points of its own for the field's response): 44 s on 16 vCPUs (AMD EPYC).", "Together these used 59 vCPU-minutes."]}}